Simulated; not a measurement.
{"formula": "VRh3Pt2", "space_group": "Cmmm", "property": "orbital make-up of the electronic states", "method": {"name": "r²SCAN, with Löwdin's projections of the states", "program": "our DFT code", "known_error": "In our tests on 61 crystals, our DFT code and VASP agreed within 0.05 eV on a centre and 1 point on a share nine times in ten, but another choice of orbitals often changes a share by 10 to 60% of itself, and typically moves a centre by 0.1 eV, or by 0.3 for an early metal's d and 0.7 for a metal's p."}, "notes": ["Our DFT code projects the states on free atoms' orbitals, made orthogonal by Löwdin's method, and our own script averages over energy, so counts and shares are approximate.", "A shell's centre is the mean energy of the middle 80% of its filled states, over all its element's atoms, and its marks are the means around their 10% and 90% points. Its count includes its share of the bonds, so a formally empty shell has one too.", "Energies are from the Fermi level, and states are counted down to −12 eV, or −17 for V 3d. A shell may have gaps between its marks, so its centre is a mean and needn't be a level. Weight in a distant band can pull a mark far out, and the centre too.", "Densities of states are of both spins, and are converged to about 5%, except beside narrow peaks and in dips. Those at the Fermi level are averaged over about 0.1 eV, so beside a steep edge they take in its tail.", "The rest of the states lies in shells that aren't named, such as most elements' outer s, or in no orbital, as between the atoms. Most metals' empty p shells aren't projected on, so their neighbours' counts and shares take in part of that weight.", "These states are calculated without spin–orbit coupling, which would split Pt 5d."], "structure": {"cell": {"a": 3.865, "b": 11.582, "c": 7.568}, "sites": [["V", "4i", 0, 0.1582, 0], ["Rh", "4k", 0, 0, 0.2424], ["Rh", "8n", 0, 0.3283, 0.2287], ["Pt", "2b", 0.5, 0, 0], ["Pt", "2c", 0.5, 0, 0.5], ["Pt", "4j", 0, 0.1692, 0.5]], "relaxed_in": "r²SCAN", "starting_structure": "a calculated one from the Alexandria database"}, "values": {"filled_shells": {"V 3d": {"electrons_per_atom": 3.7, "centre_eV": -2.55, "lower_mark_eV": -5.3, "upper_mark_eV": -0.6}, "Rh 4d": {"electrons_per_atom": 8.2, "centre_eV": -2.96, "lower_mark_eV": -5.6, "upper_mark_eV": -0.7}, "Pt 5d": {"electrons_per_atom": 8.9, "centre_eV": -3.73, "lower_mark_eV": -6.0, "upper_mark_eV": -1.0}}, "states_at_the_fermi_level_per_eV_per_atom": 0.83, "mean_states_per_eV_per_atom_in_ranges_from_the_fermi_level": {"−1.5 to 0 eV": 1.16, "−0.3 to 0 eV": 0.99, "0 to 0.3 eV": 0.9, "0 to 1.5 eV": 1.04}, "shares_at_the_fermi_level_percent": {"Rh 4d": 51, "Pt 5d": 25, "V 3d": 14, "the rest": 10}, "states_at_the_fermi_level_per_eV_per_atom_of_its_element": {"V 3d": 0.71, "Rh 4d": 0.84, "Pt 5d": 0.62}}, "ground_state": {"method": "r²SCAN", "program": "our DFT code", "energy_above_hull_meV_per_atom": 61, "magnetic_order": "none"}, "notes_on_the_results": {"notes": ["Within 1.5 eV of the Fermi level the density of states, per eV and atom and averaged over about 0.1 eV, is highest (1.43) at −1.45 eV. Within 1.5 eV of the Fermi level it is lowest (0.81) at +0.05 eV."]}, "run_times": {"this_property": ["Our DFT code, r²SCAN single point with density of states (12 atoms, 500 k-points, 2,916-point k-mesh for the density of states): 78 s on 16 vCPUs (Intel Xeon)."]}}